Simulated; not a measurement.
{"series": "O adatoms on metals' bcc (100) faces", "what_changes": "the substrate's metal", "about": "These values are gathered from the members' own records, and the series may have further members that aren't given here. A pair of members is compared in the methods that have both. The methods disagree on it if two put it in opposite orders, each by more than any stated margin, and it's otherwise too close to tell if one is within that margin. Signs are counted likewise. A percentage is null where the mean size is within the margin. Agreement between methods doesn't show that they're right.", "quantities": [{"quantity": "adsorption energy, in eV", "methods_and_checks": ["Plane-wave PAW in the DFT code. Sites and paths were searched on a learned potential that was corrected to each member's first method, and were converged in every semilocal one, while any hybrid's values are single points. An adsorption energy is from the clean slab and the free atom, and is negative where the atom binds. Against 26 measured adsorption energies of metal atoms, nearly all on metals, r²SCAN+rVV10's median error is 26% (0.53 eV; always guessing the measured median gives 15%), and it binds too strongly in 21. That misses our mark of 10%."], "members": [{"member": "Fe(100)", "note": "Its own record lists a doubt.", "RPBE": -5.938, "r²SCAN+rVV10": -6.672}, {"member": "Nb(100)", "r²SCAN+rVV10": -8.1, "PBEsol": -8.456, "RPBE": -7.32}, {"member": "Ta(100)", "r²SCAN+rVV10": -7.899, "PBEsol": -8.197, "RPBE": -7.272}, {"member": "W(100)", "note": "Its own record lists a doubt.", "r²SCAN+rVV10": -7.31, "PBEsol": -7.705, "RPBE": -6.868}], "agreement": {"margin": 0.02, "all methods": {"on_each_member's_sign": {"agree": 4, "disagree": 0}, "on_each_pair's_order": {"agree": 6, "disagree": 0}}, "r²SCAN+rVV10 against RPBE": {"on_each_member's_sign": {"agree": 4, "disagree": 0}, "on_each_pair's_order": {"agree": 6, "disagree": 0}, "mean_difference": -0.646, "mean_absolute_difference_as_percent_of_the_mean_size": 9.4, "mean_absolute_difference_in_changes_between_members_as_percent_of_their_mean_size": 24.6}, "PBEsol against RPBE": {"on_each_member's_sign": {"agree": 3, "disagree": 0}, "on_each_pair's_order": {"agree": 3, "disagree": 0}, "mean_difference": -0.966, "mean_absolute_difference_as_percent_of_the_mean_size": 13.5, "mean_absolute_difference_in_changes_between_members_as_percent_of_their_mean_size": 66.2}}}, {"quantity": "barrier for hopping, in the easiest direction, in eV", "methods_and_checks": ["Plane-wave PAW in the DFT code. Sites and paths were searched on a learned potential that was corrected to each member's first method, and were converged in every semilocal one, while any hybrid's values are single points. A barrier for hopping is the highest saddle on the lowest route that was found from the adatom's lowest site to a copy of it, less that site's energy. On flat faces, mostly of metals, r²SCAN+rVV10's barriers have a median error of 26% against 87 measurements, which misses our mark of 20%."], "members": [{"member": "Nb(100)", "r²SCAN+rVV10": 0.665, "PBEsol": 0.623, "RPBE": 0.355}, {"member": "Ta(100)", "r²SCAN+rVV10": 0.405, "PBEsol": 0.347, "RPBE": 0.273}, {"member": "W(100)", "note": "Its own record lists a doubt.", "r²SCAN+rVV10": 0.752, "PBEsol": 0.704, "RPBE": 0.515}], "agreement": {"margin": 0.02, "all methods": {"on_each_member's_sign": {"agree": 3, "disagree": 0}, "on_each_pair's_order": {"agree": 3, "disagree": 0}}, "PBEsol against r²SCAN+rVV10": {"on_each_member's_sign": {"agree": 3, "disagree": 0}, "on_each_pair's_order": {"agree": 3, "disagree": 0}, "mean_difference": -0.0493, "mean_absolute_difference_as_percent_of_the_mean_size": 8.1, "mean_absolute_difference_in_changes_between_members_as_percent_of_their_mean_size": 4.6}, "RPBE against r²SCAN+rVV10": {"on_each_member's_sign": {"agree": 3, "disagree": 0}, "on_each_pair's_order": {"agree": 3, "disagree": 0}, "mean_difference": -0.226, "mean_absolute_difference_as_percent_of_the_mean_size": 37.3, "mean_absolute_difference_in_changes_between_members_as_percent_of_their_mean_size": 51.3}}}]}